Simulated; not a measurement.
{"formula": "C6H18Cl2N18NiO4", "space_group": "P3", "property": "band gap", "method": {"name": "HSE06, without phonons or spin–orbit coupling", "program": "dft", "known_error": "In our tests on 44 magnetic insulators of 3d metals, HSE06 missed the measured gap, mostly an edge of absorption, by 0.7 eV on average, and was usually too wide."}, "notes": ["The least direct gap is taken within one spin.", "HSE06's band edges were sought on its k-mesh, at points where the ground state's bands lie at or near their edges, and where its own levels pointed to a narrower gap. So a place that symmetry doesn't fix is usually taken from those bands, and is only rough.", "Excitations within a partly filled d shell can absorb light far below this gap.", "Coordinates of k are in the reciprocal axes of the conventional cell.", "The remaining notes are on the crystal's structure and ground state.", "r²SCAN+rVV10 can choose the wrong magnetic order, or give one to a crystal that really has none."], "caution": "The crystal's structure or ground state is in some doubt; see the notes after the results.", "structure": {"cell": {"a": 9.155, "c": 6.107}, "sites": [["Ni", "1a", 0, 0, 0.0034], ["C", "3d", 0.0658, 0.3927, 0.4091], ["C", "3d", 0.3123, 0.0238, 0.0853], ["O", "1b", "1/3", "2/3", 0.1273], ["O", "3d", 0.1845, 0.6677, 0.8106], ["N", "3d", 0.0435, 0.2055, 0.1766], ["N", "3d", 0.0993, 0.2709, 0.3846], ["N", "3d", 0.2246, 0.1303, 0.8039], ["N", "3d", 0.3455, 0.0875, 0.8803], ["N", "3d", 0.4206, 0.0134, 0.2267], ["N", "3d", 0.4815, 0.4087, 0.1865], ["H", "3d", 0.0281, 0.6377, 0.193], ["H", "3d", 0.0939, 0.4731, 0.5505], ["H", "3d", 0.2005, 0.0956, 0.6433], ["H", "3d", 0.2742, 0.258, 0.8126], ["H", "3d", 0.4679, 0.1688, 0.8374], ["H", "3d", 0.4968, 0.345, 0.3139], ["Cl", "1b", "1/3", "2/3", 0.8904], ["Cl", "1c", "2/3", "1/3", 0.5969]], "relaxed_in": "r²SCAN+rVV10", "starting_structure": "a measured one from the Crystallography Open Database"}, "values": {"band_gap_eV": 5.45, "gap_type": "indirect, but nearly direct", "valence_top_at": "M", "conduction_bottom_at": "near k = (0.51, −0.13, 0.27)", "least_direct_gap_eV": 5.48, "least_direct_gap_at": "M"}, "ground_state": {"method": "r²SCAN+rVV10", "program": "dft", "energy_above_hull_meV_per_atom": 424, "band_gap_eV": 3.41, "magnetic_order": "ferromagnetic", "kind_of_order_is_decided_in_this_method": false}, "notes_on_the_results": {"notes": ["At their nearest, the two edges' k-points lie 0.29 Å⁻¹ apart.", "Both edges belong to the minority spin.", "The remaining notes are on the crystal's structure and ground state.", "The magnetic order is undecided, since the lowest states are too close to rank with confidence."]}, "run_times": {"this_property": ["HSE06 single point with band energies (49 atoms, 12 k-points, bands at 4 k-points, spin-polarised): 56 s on 16 vCPUs (AMD EPYC)."]}}